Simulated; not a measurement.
{"formula": "Rb2SrV4O12", "space_group": "P4/nbm", "property": "electric field gradients and quadrupole couplings", "method": {"name": "r²SCAN", "program": "dft", "known_error": "In our tests on 74 crystals, 83 quadrupole couplings of various elements lay typically 10% from the measured ones, and within 25% four times in five, though small ones can be far off."}, "notes": ["The gradients are for atoms at rest. Vzz is the tensor's principal value of largest size. A coupling is the size of eQVzz/h, for the isotope's tabulated quadrupole moment Q (Stone, IAEA, INDC(NDS)-0833, 2021). A site's number counts its element's sites in the structure's order.", "The remaining notes are on the crystal's structure and ground state.", "In a chromate or an alkali metal's vanadate, the gap in r²SCAN can be too wide, as four were by 15 to 23% in our tests."], "caution": "Some of these results are doubtful; see the notes after them.", "structure": {"origin_choice": 2, "cell": {"a": 11.063, "c": 5.488}, "sites": [["Rb", "4e", 0, 0, 0], ["Sr", "2a", 0.25, 0.25, 0], ["V", "8l", 0.5284, 0.25, 0.5], ["O", "8m", 0.1217, 0.8783, 0.4322], ["O", "16n", 0.0559, 0.2208, 0.261]], "relaxed_in": "r²SCAN", "starting_structure": "a calculated one from the Materials Project"}, "values": {"sites": {"Rb": {"Vzz_1e21_V_per_m2": 2.23, "asymmetry": 0.74, "isotope": "87Rb", "quadrupole_coupling_size_MHz": 7.19, "highest_NQR_line_MHz": 3.91}, "Sr": {"Vzz_1e21_V_per_m2": 0.22, "asymmetry": 0.0, "isotope": "87Sr", "quadrupole_coupling_size_MHz": 1.65, "highest_NQR_line_MHz": 0.274}, "V": {"Vzz_1e21_V_per_m2": -4.42, "asymmetry": 0.41, "Vzz_axis": "at 35° to its shortest bond (to O)", "isotope": "51V", "quadrupole_coupling_size_MHz": 5.56, "highest_NQR_line_MHz": 1.17}, "O1": {"Vzz_1e21_V_per_m2": 4.31, "asymmetry": 0.81, "isotope": "17O", "quadrupole_coupling_size_MHz": 2.67, "highest_NQR_line_MHz": 0.728}, "O2": {"Vzz_1e21_V_per_m2": -3.0, "asymmetry": 0.28, "isotope": "17O", "quadrupole_coupling_size_MHz": 1.86, "highest_NQR_line_MHz": 0.549}}}, "ground_state": {"method": "r²SCAN", "program": "dft", "energy_above_hull_meV_per_atom": 2, "magnetic_order": "none"}, "notes_on_the_results": {"notes": ["By Löwdin's projections, V's d orbitals hold 3.29 electrons, and dxy + dx²−y² − (dxz + dyz)/2 − dz² is −0.22, with z along the axis of Vzz. These counts move charge from anions to cations, so they compare only between sites with like neighbours, and to about 0.03 electron. A positive imbalance makes Vzz more positive, but uneven p orbitals, which aren't counted, often outweigh it.", "Where the asymmetry is near 1, Vzz's sign and axis say little."]}, "run_times": {"this_property": ["r²SCAN single point with electric field gradients (38 atoms, 72 k-points): 17 s on 16 vCPUs (AMD EPYC).", "r²SCAN single point (38 atoms, 72 k-points): 23 s on 16 vCPUs (AMD EPYC).", "Together these used 11 vCPU-minutes."]}}